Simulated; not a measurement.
{"formula": "CoIrCl6", "space_group": "P1", "property": "orbital make-up of the electronic states", "method": {"name": "r²SCAN+U+rVV10 (U = 2.3 eV on Co), with Löwdin's projections of the states", "program": "our DFT code", "known_error": "In our tests on eleven compounds of Cr to Ni, VASP's U, which acts on other orbitals than our DFT code's, gave the d states 1 to 9 points more of the valence edge, in one made the lowest empty state another band's, and moved the d states' centre up by up to 0.4 eV and the anion's p down by up to 0.6 in the five where those were compared, while another choice of orbitals often changes a share by 10 to 60% of itself."}, "notes": ["Our DFT code projects the states on free atoms' orbitals, made orthogonal by Löwdin's method, and our own script averages over energy, so counts and shares are approximate.", "A shell's centre is the mean energy of the middle 80% of its filled states, over all its element's atoms, and its marks are the means around their 10% and 90% points. Its count includes its share of the bonds, so a formally empty shell has one too.", "Energies are from the Fermi level, and states are counted down to −12 eV, or −17 for Cl 3p. A shell may have gaps between its marks, so its centre is a mean and needn't be a level. Weight in a distant band can pull a mark far out, and the centre too.", "The U lowers the filled states of the shell that it acts on and raises the empty ones, so these figures depend on its size.", "Densities of states are of both spins, and are converged to about 5%, except beside narrow peaks and in dips. Those at the Fermi level are averaged over about 0.1 eV, so beside a steep edge they take in its tail.", "The rest of the states lies in shells that aren't named, such as most elements' outer s, or in no orbital, as between the atoms. Most metals' empty p shells aren't projected on, so their neighbours' counts and shares take in part of that weight.", "These states are calculated without spin–orbit coupling, which would split Ir 5d.", "The remaining notes are on the crystal's structure and ground state.", "The magnetic orders were compared without spin–orbit coupling, which is strong on Ir, and can change which is lowest.", "r²SCAN+U+rVV10 can choose the wrong magnetic order, or give one to a crystal that really has none.", "With a U, an order of the d orbitals can distort a crystal far more than it really does."], "caution": "The crystal's structure or ground state is in some doubt; see the notes after the results.", "structure": {"cell": {"a": 5.969, "b": 6.014, "c": 6.053, "alpha": 60.24, "beta": 70.38, "gamma": 80.52}, "sites": [["Co", "1a", 0, 0, 0], ["Ir", "1a", 0.9998, 0.6659, 0.6653], ["Cl", "1a", 0.2348, 0.6745, 0.8991], ["Cl", "1a", 0.2369, 0.3444, 0.5969], ["Cl", "1a", 0.2387, 0.9739, 0.2672], ["Cl", "1a", 0.7602, 0.3461, 0.0543], ["Cl", "1a", 0.7638, 0.6771, 0.4241], ["Cl", "1a", 0.7644, 0.9793, 0.7512]], "relaxed_in": "r²SCAN+U+rVV10 (U = 2.3 eV on Co)", "starting_structure": "a calculated one from the Open Quantum Materials Database"}, "values": {"filled_shells": {"Co 3d": {"electrons_per_atom": 7.2, "centre_eV": -3.52, "lower_mark_eV": -5.5, "upper_mark_eV": -1.1}, "Ir 5d": {"electrons_per_atom": 7.2, "centre_eV": -3.03, "lower_mark_eV": -5.4, "upper_mark_eV": -0.2}, "Cl 3p": {"electrons_per_atom": 5.3, "centre_eV": -2.97, "lower_mark_eV": -5.4, "upper_mark_eV": -0.9}}, "states_at_the_fermi_level_per_eV_per_atom": 0.6, "mean_states_per_eV_per_atom_in_ranges_from_the_fermi_level": {"−1.5 to 0 eV": 0.85, "−0.3 to 0 eV": 0.73, "0 to 0.3 eV": 0.41, "0 to 1.5 eV": 0.083}, "shares_at_the_fermi_level_percent": {"Ir 5d": 50, "Cl 3p": 47, "Co 3d": 2, "the rest": 1}, "states_at_the_fermi_level_per_eV_per_atom_of_its_element": {"Co 3d": 0.091, "Ir 5d": 2.38, "Cl 3p": 0.37}}, "ground_state": {"method": "r²SCAN+U+rVV10", "program": "our DFT code", "energy_above_hull_meV_per_atom": 0, "magnetic_order": "ferrimagnetic"}, "notes_on_the_results": {"notes": ["Within 1.5 eV of the Fermi level the density of states, per eV and atom and averaged over about 0.1 eV, is highest (1.25) at −1.00 eV. It stays above half of that from −1.13 to −0.73 eV. Within 1.5 eV of the Fermi level it is lowest (0.000) at +1.30 eV.", "The remaining notes are on the crystal's structure and ground state.", "The crystal's structure is within 0.1 Å of space group C2.", "The crystal's relaxation began in space group C2 with 8 atoms in the primitive cell, and didn't keep that symmetry.", "The electrons with a U may settle in several states, and this is the lowest that a search found in this cell.", "The crystal comes out as a metal with its U, which suits insulators: a U favours moments, and an order of charges or orbitals that would open a gap can be missed.", "Spin–orbit coupling takes the ground state's density of states at the Fermi level from 0.60 to 0.34 per eV per atom. So large a change may come from a sharp peak, and is then unreliable."]}, "run_times": {"this_property": ["Our DFT code, r²SCAN+U+rVV10 single point with density of states (8 atoms, 7×7×7 k-mesh, 2,028-point k-mesh for the density of states, spin-polarised): 4.0 min on 16 vCPUs (Intel Xeon)."]}}